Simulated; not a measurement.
{"formula": "Cs2RbIrCl6", "space_group": "Fm-3m", "property": "band gap", "method": {"name": "HSE06, without phonons or spin–orbit coupling, but for the values that name the coupling", "program": "dft", "known_error": "We have no test on such crystals, and in our tests on nine compounds of Pd, Pt or Ir without moments, none an oxide, fluoride or chloride, HSE06 missed the measured gap by 0.3 eV on average, either way."}, "notes": ["If this gap lies between the filled and the empty d levels of Ir, excitations within that shell can absorb light far below it.", "The change that spin–orbit coupling makes to the gap is from HSE06 made self-consistent with it."], "structure": {"cell": {"a": 10.725}, "sites": [["Cs", "8c", 0.25, 0.25, 0.25], ["Rb", "4a", 0, 0, 0], ["Ir", "4b", 0.5, 0.5, 0.5], ["Cl", "24e", 0.2812, 0, 0]], "relaxed_in": "r²SCAN+rVV10", "starting_structure": "a calculated one from the Alexandria database"}, "values": {"band_gap_eV": 3.65, "gap_type": "direct", "valence_top_at": "X", "conduction_bottom_at": "X", "least_direct_gap_eV": 3.65, "band_gap_with_spin_orbit_eV": 3.44, "least_direct_gap_with_spin_orbit_eV": 3.44}, "ground_state": {"method": "r²SCAN+rVV10", "program": "dft", "energy_above_hull_meV_per_atom": 8, "band_gap_eV": 2.46, "band_gap_with_spin_orbit_eV": 2.23, "magnetic_order": "none"}, "run_times": {"this_property": ["HSE06 single point with band energies (10 atoms, 3×3×3 k-mesh, bands at 3 k-points): 6 s on 16 vCPUs (AMD EPYC).", "HSE06 single point (10 atoms, 16 k-points): 6 s on 16 vCPUs (Intel Xeon).", "HSE06+SOC single point (10 atoms, 16 k-points): 39 s on 16 vCPUs (Intel Xeon).", "Together these used 14 vCPU-minutes."]}}